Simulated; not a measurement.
{"formula": "FeTaTe4", "space_group": "Pmn2_1", "property": "altermagnetism and spin splitting", "method": {"name": "r²SCAN+rVV10", "program": "The DFT code and BoltzTraP2 26.3.1", "known_error": "Its classing of a given order agreed with a second analysis for all 137 antiferromagnets in our tests, and r²SCAN overstated the largest splitting by 40% in the one metal that we set against photoemission (Yang et al., arXiv:2405.12575)."}, "notes": ["The remaining notes are on the crystal's structure and ground state.", "r²SCAN+rVV10 can give a metal moments that are too large, or that the real one lacks, and can choose the wrong order."], "caution": "Some of these results are doubtful; see the notes after them.", "structure": {"cell": {"a": 3.668, "b": 12.533, "c": 13.406}, "sites": [["Fe", "2a", 0, 0.0393, 0], ["Fe", "2a", 0, 0.2577, 0.4866], ["Ta", "2a", 0, 0.5557, 0.9996], ["Ta", "2a", 0, 0.7713, 0.4901], ["Te", "2a", 0, 0.0661, 0.3988], ["Te", "2a", 0, 0.1707, 0.8477], ["Te", "2a", 0, 0.3516, 0.1046], ["Te", "2a", 0, 0.3877, 0.642], ["Te", "2a", 0, 0.5673, 0.3873], ["Te", "2a", 0, 0.6973, 0.8512], ["Te", "2a", 0, 0.8477, 0.0873], ["Te", "2a", 0, 0.9158, 0.6359]], "relaxed_in": "r²SCAN+rVV10", "starting_structure": "a guess, made by putting other elements into another crystal's structure, and relaxing or resizing it with learned potentials"}, "values": {"is_altermagnet": true, "largest_spin_moment_within_a_sphere_μB": 1.92, "wave_type": "d", "mean_splitting_in_the_top_1_eV_of_filled_states_eV": 0.014, "mean_splitting_in_the_bottom_1_eV_of_empty_states_eV": 0.009, "largest_splitting_in_those_filled_states_eV": 0.102, "largest_spin_polarisation_of_a_current_percent": null, "is_clearly_below_other_sorts_of_order": false, "best_other_order_less_best_altermagnet_meV_per_magnetic_atom": -0.3}, "ground_state": {"method": "r²SCAN+rVV10", "program": "dft", "energy_above_hull_meV_per_atom": 19, "magnetic_order": "antiferromagnetic", "kind_of_order_is_decided_in_this_method": false}, "notes_on_the_results": {"notes": ["In the calculated order, spins are parallel out to 6.65 Å, and opposed in all of the Fe1–Fe1 pairs at 7.02 Å and in all of the Fe1–Fe2 pairs at 7.07 Å. An element's sites are numbered as they come in the structure. The real crystal's pattern can be another.", "It is an altermagnet, of d-wave type. No translation or inversion takes one spin's atoms to the other's, but a twofold screw rotation does. So the two spins' bands are split, with a sign that changes across two surfaces through Γ. Of the orders that were searched, the best that isn't an altermagnet lies within 4 meV per Fe of it, which is too close to rank. An order that alternates from cell to cell is no altermagnet. For each of the 7 distinct ways to double the cell, the one that is most like this order was also run, with no atom moved from this order's own relaxed structure. The lowest of those, which alternates across the (010) planes, lies within 4 meV per Fe of it, which is too close to rank. The energy that is given for the best other order counts the lowest of the doubled cells too.", "The splittings leave out spin–orbit coupling, and are between each band and the same band of the other spin at its k-point. A mean splitting is over a mesh of 251 k-points that is skewed to keep off the planes where symmetry allows no splitting. The largest splitting found in the top 1 eV of the filled states is 0.10 eV, between −0.80 and −0.70 eV from the Fermi level, at a point near k = (0.28, 0.3, 0.32). Bands are paired in order of energy, which understates a splitting where they cross. By BoltzTraP2, at 300 K and with one relaxation time for both spins, a current is polarised by 4% at most, which is less than the k-mesh resolves. Here k is in the reciprocal axes of the conventional cell.", "The remaining notes are on the crystal's structure and ground state.", "The magnetic order is undecided, since the lowest states are too close to rank with confidence."]}, "run_times": {"this_property": ["r²SCAN+rVV10 single point with band energies (24 atoms, 162 k-points, bands at 125 k-points, spin-polarised): 4.6 min on 16 vCPUs (AMD EPYC).", "BoltzTraP2, band interpolation and Boltzmann transport for one spin (24 atoms, 13 bands, 98 irreducible k-points): 3 s on 16 vCPUs (AMD EPYC).", "r²SCAN+rVV10 single point, 8 runs (spin-polarised): from 77 s (24 atoms, 80 k-points) to 3.2 min (48 atoms, 40 k-points) on 16 vCPUs (AMD EPYC), summing to 17 min.", "Together these used 5.7 vCPU-hours."]}}